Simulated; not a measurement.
{"material": "amorphous Ti₀.₈Si₀.₂O₁.₇₁N₀.₁₉ on 4H-SiC", "family": "amorphous insulators on GaN and silicon carbide", "design": {"channel": "4H-SiC", "host": "Ti", "guest": "Si", "share": 0.2, "nitrogen": 0.1}, "what": "one cell of amorphous Ti₀.₈Si₀.₂O₁.₇₁N₀.₁₉", "formula": "Ti28N6O61Si7", "method": "Quenched from the melt with the learned potential PET-MAD, which also gave the vibrations, and relaxed with its cell in r²SCAN (our DFT code). The gap with vibrations is from one snapshot, so its difference from the gap at rest is noisy. A gap is at Γ. It passes over one filled level for every 20 anions, and up to as many empty ones that are spread over fewer than ten atoms. The number of empty levels that are passed over is 0 in r²SCAN, 0 in HSE06, and in dielectric-dependent PBE0 0 at rest and 2 in the snapshot. So those four gaps may not all end on the same level. With no empty level passed over in each, and the same filled ones, the gaps would be 3.03, 4.12, 4.93 and 4.56 eV. Our DFT code is version 0.2.0, and VASP is version 6.6.1, in our patched build r10. PET-MAD gives forces in two ways, as the gradient of its energy and by a quicker direct prediction, which needn't agree with it. This cell was quenched with the gradient, and the glasses in the method's own check against measurements with the direct forces. The optical permittivity is from r²SCAN in VASP.", "check_against_measurements": {"summary": "Barriers for holes were compared with 18 photoemission values from three groups, mostly of simple oxides on GaN. A change of insulator within one group's values was 0.63 eV off, against 1.03 eV for predicting no change, but among the metal oxides alone it was hardly better than predicting no change. Barriers for electrons failed the same check (1.6 eV off, no better than no change), and oxynitrides, the interface's own dipole and the other properties are unchecked.", "properties": {"barrier for holes": {"bar": "missed, with an error in a change of 0.63 eV, where 0.5 was allowed and predicting no change gives 1.03", "least_change_taken_as_resolved": "0.65 eV"}}, "failed": {"barrier for electrons": "an error in a change of 1.63 eV, against a bar of 0.50 and 1.60 for predicting no change"}}, "known_limit": "Against 12 measured cases on GaN and SiC, ten of this method's conduction edges were within about 0.8 eV, as often high as low. MgO's was about 3 eV too low, and that of an oxide of Al and Ti 1.5 eV too high. So a change in the barrier for electrons between insulators was no better than predicting none.", "caveats": ["By our own rule, a cell is partly crystallised if its cations' strongest Bragg peak is over half a perfect crystal's. Glassy ones have 0.15 to 0.4 of it, and some lie between.", "The hybrid's gaps of these glasses can miss those of real films by about 2 eV either way. Silica's is 9.9 eV against a measured 8.9 (Afanas'ev and Stesmans, 2000), and MgO's barriers on GaN are 2.3 eV for holes and 0.1 for electrons, against a measured 1.2 and 2.8 (Supardan and colleagues, 2019)."], "quench_ps": 14.1, "partly_crystallised": false, "density_g_cm3": 2.91, "optical_permittivity_zz": 3.923, "gap_ev": {"r2scan": 3.028, "hse06": 4.122, "dielectric_dependent_pbe0": 4.929, "dielectric_dependent_pbe0_with_vibrations": 4.784}, "cations": {"Si": {"anions_around": 4.0, "median_bond_angstrom": 1.641}, "Ti": {"anions_around": 5.0, "median_bond_angstrom": 1.868}}, "largest_force_left_ev_angstrom": 0.051, "structure_from_learned_potential": {"lattice_angstrom": [[11.505, 0.0, 0.0], [0.0, 11.505, 0.0], [0.0, 0.0, 11.505]], "sites_fractional": [["Si", 0.9602, 0.3515, 0.2972], ["O", 0.1586, 0.4423, 0.6952], ["Ti", 0.8852, 0.426, 0.5639], ["O", 0.3919, 0.7081, 0.1075], ["Ti", 0.1239, 0.2828, 0.1372], ["O", 0.0165, 0.6929, 0.336], ["O", 0.3969, 0.4359, 0.3474], ["Ti", 0.9237, 0.1481, 0.9469], ["O", 0.6086, 0.7343, 0.0047], ["O", 0.727, 0.1167, 0.6297], ["O", 0.5012, 0.1428, 0.6123], ["Ti", 0.7156, 0.5645, 0.7639], ["O", 0.6569, 0.3303, 0.016], ["O", 0.3133, 0.9635, 0.0824], ["O", 0.4476, 0.9084, 0.8902], ["Ti", 0.6852, 0.3256, 0.3643], ["Ti", 0.037, 0.1205, 0.4365], ["Ti", 0.3959, 0.2942, 0.2863], ["Si", 0.2452, 0.3346, 0.7269], ["Si", 0.9817, 0.9367, 0.7609], ["O", 0.9137, 0.2961, 0.9253], ["O", 0.3501, 0.8854, 0.6753], ["O", 0.4191, 0.5258, 0.5996], ["O", 0.2608, 0.2632, 0.2172], ["Ti", 0.5967, 0.8164, 0.8652], ["O", 0.029, 0.4045, 0.1829], ["O", 0.0188, 0.6068, 0.5905], ["O", 0.3892, 0.2004, 0.41], ["O", 0.7729, 0.3288, 0.5134], ["Si", 0.5599, 0.382, 0.1028], ["O", 0.0073, 0.8695, 0.884], ["Ti", 0.5711, 0.7713, 0.4212], ["Ti", 0.0724, 0.8016, 0.2314], ["Si", 0.0896, 0.7653, 0.9342], ["O", 0.2258, 0.818, 0.2506], ["O", 0.64, 0.4853, 0.3725], ["O", 0.5972, 0.752, 0.2647], ["Ti", 0.6949, 0.0559, 0.0042], ["Ti", 0.5059, 0.4843, 0.4528], ["O", 0.664, 0.7192, 0.536], ["Ti", 0.2707, 0.8082, 0.0993], ["O", 0.672, 0.1683, 0.4115], ["N", 0.1006, 0.7543, 0.0795], ["Ti", 0.6466, 0.2445, 0.6116], ["O", 0.7935, 0.5341, 0.6319], ["O", 0.8844, 0.0645, 0.3532], ["N", 0.9732, 0.44, 0.4173], ["O", 0.1584, 0.2299, 0.7652], ["Ti", 0.9474, 0.0857, 0.2062], ["Ti", 0.3133, 0.6529, 0.5288], ["O", 0.3133, 0.0591, 0.5666], ["O", 0.038, 0.1563, 0.0681], ["N", 0.3424, 0.3941, 0.8266], ["O", 0.2387, 0.7905, 0.5035], ["O", 0.3217, 0.2924, 0.6151], ["Ti", 0.0271, 0.1996, 0.6724], ["O", 0.429, 0.3572, 0.0533], ["O", 0.9438, 0.331, 0.6761], ["O", 0.1245, 0.9901, 0.4391], ["Ti", 0.0568, 0.5808, 0.437], ["Ti", 0.4114, 0.0336, 0.9857], ["O", 0.4618, 0.693, 0.8235], ["N", 0.5941, 0.9039, 0.7034], ["O", 0.9733, 0.0775, 0.8019], ["O", 0.6794, 0.3151, 0.7486], ["O", 0.819, 0.3299, 0.2777], ["O", 0.6973, 0.9242, 0.9287], ["O", 0.2147, 0.5614, 0.4539], ["Ti", 0.7536, 0.332, 0.8893], ["O", 0.7351, 0.9218, 0.4917], ["Ti", 0.1199, 0.5912, 0.7164], ["Si", 0.3776, 0.1838, 0.5488], ["O", 0.7875, 0.4872, 0.8781], ["Ti", 0.4788, 0.9689, 0.6126], ["N", 0.0303, 0.2155, 0.2921], ["Ti", 0.3392, 0.7861, 0.7967], ["O", 0.4521, 0.6613, 0.4368], ["O", 0.5508, 0.3434, 0.5095], ["O", 0.7069, 0.7241, 0.7781], ["Ti", 0.5453, 0.6763, 0.1327], ["O", 0.833, 0.0769, 0.0877], ["O", 0.5467, 0.0725, 0.0572], ["Ti", 0.4172, 0.5355, 0.7575], ["O", 0.2291, 0.8038, 0.9138], ["O", 0.8683, 0.887, 0.698], ["O", 0.0982, 0.9298, 0.6791], ["N", 0.2704, 0.6573, 0.7059], ["O", 0.7588, 0.1519, 0.897], ["O", 0.2056, 0.33, 0.0085], ["O", 0.559, 0.3068, 0.2277], ["Si", 0.3354, 0.314, 0.9538], ["O", 0.9331, 0.1037, 0.5618], ["O", 0.3593, 0.1748, 0.9308], ["Ti", 0.7245, 0.8375, 0.6349], ["O", 0.4953, 0.9033, 0.4719], ["O", 0.0659, 0.6504, 0.8546], ["O", 0.1108, 0.2162, 0.539], ["Ti", 0.7803, 0.0693, 0.4832], ["O", 0.5682, 0.5094, 0.7762], ["O", 0.0154, 0.9498, 0.2076], ["Ti", 0.2066, 0.9327, 0.5614], ["O", 0.5729, 0.5187, 0.1269]]}, "structure_after_r2scan": {"lattice_angstrom": [[11.69, -0.207, -0.158], [-0.207, 11.188, -0.27], [-0.158, -0.27, 11.344]], "sites_fractional": [["Si", 0.9587, 0.3465, 0.2966], ["O", 0.1671, 0.4369, 0.685], ["Ti", 0.897, 0.4375, 0.5719], ["O", 0.3937, 0.7045, 0.1131], ["Ti", 0.1245, 0.281, 0.1358], ["O", 0.0213, 0.6928, 0.332], ["O", 0.4119, 0.4403, 0.3448], ["Ti", 0.9168, 0.1531, 0.9418], ["O", 0.6069, 0.7394, 0.0121], ["O", 0.7258, 0.1151, 0.628], ["O", 0.5017, 0.1475, 0.6109], ["Ti", 0.7153, 0.5577, 0.7728], ["O", 0.6505, 0.3102, 0.0111], ["O", 0.3179, 0.9686, 0.0959], ["O", 0.4493, 0.9118, 0.8955], ["Ti", 0.6912, 0.3321, 0.3617], ["Ti", 0.024, 0.1021, 0.4317], ["Ti", 0.3998, 0.2943, 0.278], ["Si", 0.2486, 0.3295, 0.7223], ["Si", 0.9836, 0.9299, 0.7589], ["O", 0.9144, 0.3066, 0.9271], ["O", 0.3457, 0.8977, 0.6817], ["O", 0.4215, 0.5326, 0.5963], ["O", 0.2567, 0.2607, 0.2214], ["Ti", 0.5926, 0.8201, 0.874], ["O", 0.0304, 0.4008, 0.1867], ["O", 0.0229, 0.603, 0.5895], ["O", 0.4036, 0.2016, 0.4018], ["O", 0.7795, 0.3394, 0.5121], ["Si", 0.5622, 0.3732, 0.1014], ["O", 0.0133, 0.865, 0.8821], ["Ti", 0.5795, 0.7836, 0.4266], ["Ti", 0.0795, 0.8082, 0.238], ["Si", 0.0958, 0.7646, 0.9359], ["O", 0.2319, 0.8265, 0.2605], ["O", 0.6521, 0.4911, 0.3707], ["O", 0.6025, 0.7552, 0.2704], ["Ti", 0.6819, 0.089, 0.0021], ["Ti", 0.5211, 0.4996, 0.4548], ["O", 0.6505, 0.6991, 0.543], ["Ti", 0.2764, 0.8089, 0.1096], ["O", 0.6702, 0.1688, 0.4207], ["N", 0.109, 0.7553, 0.0835], ["Ti", 0.6541, 0.2476, 0.6004], ["O", 0.809, 0.5456, 0.6498], ["O", 0.8681, 0.0524, 0.3446], ["N", 0.9744, 0.4399, 0.4196], ["O", 0.161, 0.2233, 0.7602], ["Ti", 0.9378, 0.0823, 0.1993], ["Ti", 0.3182, 0.6483, 0.5199], ["O", 0.3098, 0.057, 0.5474], ["O", 0.0325, 0.1509, 0.0628], ["N", 0.3422, 0.3934, 0.8305], ["O", 0.2343, 0.7836, 0.5024], ["O", 0.3235, 0.2907, 0.6088], ["Ti", 0.0254, 0.1953, 0.6699], ["O", 0.4264, 0.348, 0.0633], ["O", 0.9519, 0.3332, 0.6766], ["O", 0.1058, 0.9667, 0.4313], ["Ti", 0.064, 0.5823, 0.4335], ["Ti", 0.4065, 0.0381, 0.9924], ["O", 0.4588, 0.6947, 0.8275], ["N", 0.5935, 0.9013, 0.7068], ["O", 0.9712, 0.0754, 0.7998], ["O", 0.6999, 0.3361, 0.7403], ["O", 0.8188, 0.3259, 0.2719], ["O", 0.685, 0.942, 0.9433], ["O", 0.2168, 0.5497, 0.4424], ["Ti", 0.7575, 0.3375, 0.8907], ["O", 0.7149, 0.9033, 0.4877], ["Ti", 0.127, 0.5874, 0.7146], ["Si", 0.3816, 0.1823, 0.5394], ["O", 0.7792, 0.5003, 0.9026], ["Ti", 0.4787, 0.9703, 0.6202], ["N", 0.0223, 0.2077, 0.2942], ["Ti", 0.3383, 0.7916, 0.7986], ["O", 0.4516, 0.6679, 0.4317], ["O", 0.5598, 0.3572, 0.5135], ["O", 0.7001, 0.7234, 0.7876], ["Ti", 0.5451, 0.675, 0.1352], ["O", 0.8219, 0.1006, 0.0829], ["O", 0.538, 0.0937, 0.0637], ["Ti", 0.4193, 0.5366, 0.7576], ["O", 0.2328, 0.8073, 0.918], ["O", 0.8679, 0.8753, 0.695], ["O", 0.0955, 0.9281, 0.6758], ["N", 0.2706, 0.6617, 0.6998], ["O", 0.7578, 0.1555, 0.8799], ["O", 0.2048, 0.332, 0.0107], ["O", 0.5661, 0.3041, 0.2278], ["Si", 0.3304, 0.3128, 0.9551], ["O", 0.9241, 0.0924, 0.5581], ["O", 0.3476, 0.1697, 0.9257], ["Ti", 0.7175, 0.8219, 0.6446], ["O", 0.4876, 0.9069, 0.4742], ["O", 0.0729, 0.6408, 0.8565], ["O", 0.1051, 0.2032, 0.5353], ["Ti", 0.7713, 0.0576, 0.4786], ["O", 0.5647, 0.5058, 0.778], ["O", 0.0066, 0.946, 0.1985], ["Ti", 0.2011, 0.9301, 0.5558], ["O", 0.5809, 0.5153, 0.1202]]}, "run_times": ["r²SCAN and HSE06 on the channel's crystal in our DFT code (8 atoms): 8 s on 16 vCPUs (Intel Xeon).", "melt and quench of the insulator on the channel with PET-MAD, 10 runs (281 atoms): 1,160 to 2,213 s each on 16 vCPUs (AMD EPYC).", "r²SCAN relaxation of the stack in our DFT code, 10 runs (377 atoms): 191 to 463 s each on 16 vCPUs (AMD EPYC, Intel Xeon).", "melt, quench and vibrations of the glass with PET-MAD, on its energy's gradient, 6 runs (102 atoms): 2,100 to 6,416 s each on 4 vCPUs (AMD EPYC, Intel Xeon).", "r²SCAN relaxation of the glass in our DFT code, 6 runs (102 atoms): 145 to 628 s each on 16 vCPUs (AMD EPYC, Intel Xeon).", "levels of the glass in our DFT code, once with HSE06 and twice with dielectric-dependent PBE0, 6 runs (102 atoms): 297 to 388 s each on 16 vCPUs (AMD EPYC)."]}